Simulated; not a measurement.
{"formula": "SrAg2O4", "space_group": "I4_1/a", "property": "lattice thermal conductivity", "of": {"temperature_K": 600}, "method": {"name": "the phonons' Boltzmann equation with three-phonon, four-phonon and isotope scattering, and wave-like tunnelling between branches, on forces from r²SCAN", "program": "The DFT code, phono3py 4.13 and FourPhonon 1.3, with our own scripts for the force constants", "known_error": "In our test of r²SCAN near 300 K on 44 crystals that are bonded in three dimensions, it lay typically 13% above single crystals' measured values and 50% above polycrystals', and one in ten was off by a factor of 2."}, "notes": ["The crystal is taken as perfectly ordered, and any mixing of its elements on one kind of site, as in a solid solution, would usually lower the conductivity, and greatly if their masses differ widely.", "The conductivity is a mean over directions, for the perfect lattice as it is at 0 K, whether or not that survives to this temperature.", "The force constants were fitted to the forces in 100 randomly displaced supercells, with Born charges found by perturbation theory with r²SCAN.", "The strongest bonds set the cubic forces' share, which says little of a loosely held atom.", "The carriers' medians are weighted by the heat that each mode carries, and that of the free path needn't be the product of the other two. These medians follow whichever modes still carry the heat, so more scattering can raise them.", "Branches are counted from the lowest at each wavevector.", "The phonons' mesh has 490 wavevectors, and a listed mode's share of the heat is that of all its equivalent wavevectors together. The modes nearest Γ also stand for the longer waves that the mesh misses, so their shares, and those of the lowest frequencies, depend on the mesh.", "Tunnelling between branches is in the conductivity, and is left out of the shares of the heat and of the medians.", "Wavevectors q are in the reciprocal axes of the conventional cell.", "The remaining notes are on the crystal's structure and ground state.", "In our tests on oxides and fluorides of Cu or Ag that is beyond divalent, the gap in r²SCAN was typically 45 to 65% narrower than HSE06's, which may itself be too wide."], "values": {"conductivity_W_per_m_K": 6.6, "conductivity_by_axis_W_per_m_K": {"a": 6.1, "b": 6.1, "c": 7.6}, "isotopically_pure_conductivity_W_per_m_K": 6.6, "conductivity_in_100_nm_grains_W_per_m_K": 4.7, "conductivity_by_axis_within_one_100_nm_grain_W_per_m_K": {"a": 4.4, "b": 4.4, "c": 5.3}, "frequency_below_which_heat_is_carried_in_100_nm_grains_cm-1": {"50%": 71, "90%": 150}, "percent_of_heat_by_the_lowest_three_branches_in_100_nm_grains": 73, "lattice_thermal_diffusivity_mm2_per_s": 2.3, "isochoric_heat_capacity_MJ_per_m3_K": 2.83, "heat_carriers": {"median_free_path_nm": 34, "median_speed_km_per_s": 2.7, "median_lifetime_ps": 12, "percent_of_heat_capacity_that_carries_half_the_heat": 1.3}, "frequency_below_which_heat_is_carried_cm-1": {"50%": 61, "90%": 122}, "percent_of_heat_by_frequency_cm-1": {"0 to 20": 5, "20 to 40": 21, "40 to 60": 22, "60 to 80": 21, "80 to 100": 13, "100 to 120": 8, "120 to 140": 3, "140 to 160": 1, "160 to 180": 1, "180 to 200": 1, "over 200": 5}, "percent_of_heat_by_branch": {"1": 32, "2": 24, "3": 24, "4": 5, "5": 3, "6": 2, "7 to 42": 10}, "modes_that_carry_the_most_heat": [{"branch": 3, "at": "q = (1/7, 0, 1/5)", "equivalent_wavevectors": 8, "frequency_cm-1": 54, "speed_km_per_s": 5.4, "lifetime_ps": 17, "percent_of_heat": 4.5}, {"branch": 2, "at": "q = (1/7, 0, 0)", "equivalent_wavevectors": 4, "frequency_cm-1": 21, "speed_km_per_s": 2.7, "lifetime_ps": 80, "percent_of_heat": 3.2}, {"branch": 3, "at": "q = (1/7, 0, 0)", "equivalent_wavevectors": 4, "frequency_cm-1": 37, "speed_km_per_s": 4.7, "lifetime_ps": 24, "percent_of_heat": 3.0}, {"branch": 3, "at": "q = (1/7, 1/7, 1/5)", "equivalent_wavevectors": 8, "frequency_cm-1": 63, "speed_km_per_s": 5.0, "lifetime_ps": 12, "percent_of_heat": 2.5}, {"branch": 1, "at": "q = (1/7, 0, 1/5)", "equivalent_wavevectors": 8, "frequency_cm-1": 24, "speed_km_per_s": 2.7, "lifetime_ps": 37, "percent_of_heat": 2.4}, {"branch": 1, "at": "q = (1/7, 1/7, 1/5)", "equivalent_wavevectors": 8, "frequency_cm-1": 31, "speed_km_per_s": 2.8, "lifetime_ps": 35, "percent_of_heat": 2.2}, {"branch": 1, "at": "q = (1/7, 0, 0)", "equivalent_wavevectors": 4, "frequency_cm-1": 17, "speed_km_per_s": 3.1, "lifetime_ps": 37, "percent_of_heat": 2.0}, {"branch": 2, "at": "q = (1/7, 0, 1/5)", "equivalent_wavevectors": 8, "frequency_cm-1": 31, "speed_km_per_s": 3.0, "lifetime_ps": 23, "percent_of_heat": 1.9}], "heat_capacity_weighted_anharmonic_linewidth_percent_of_frequency": 2.6, "cubic_forces_at_classical_thermal_displacements_percent_of_harmonic": 23, "four_phonon_percent_of_heat_carrying_phonons_scattering": 9, "tunnelling_percent_of_conductivity": 6}, "structure": {"origin_choice": 2, "cell": {"a": 6.143, "c": 10.2}, "sites": [["Ag", "8c", 0, 0, 0], ["Sr", "4b", 0, 0.25, 0.625], ["O", "16f", 0.1436, 0.0315, 0.8248]], "relaxed_in": "r²SCAN", "starting_structure": "a calculated one from the Open Quantum Materials Database"}, "ground_state": {"method": "r²SCAN", "program": "dft", "energy_above_hull_meV_per_atom": 0, "magnetic_order": "none"}, "notes_on_the_results": {"notes": ["The conductivity would be 10% higher without four-phonon scattering, and unchanged in the relaxation-time approximation.", "Our own correction for the longest sound waves, which phono3py's mesh samples poorly, gives 11% of the conductivity.", "The grains' walls are taken to scatter every phonon. The conductivity in grains includes 0.41 W/(m K) of tunnelling, which was calculated again with the walls' scattering added to the modes' widths. The values by axis within one grain include tunnelling.", "Tunnelling isn't calculated again for the mean values without four-phonon scattering and with one isotope of each element, but is held at 0.41 W/(m K).", "By the fitted force constants, the lowest optical mode at Γ is 124 cm⁻¹, with 58% of its kinetic energy on Ag and 36% on Sr; and the lowest mode of the waves that double the cell, at q = (1/2, 0, 1/2), is 70 cm⁻¹, moving the atoms mostly perpendicular to c, with 44% of its kinetic energy on Sr, 35% on Ag and 21% on O. A mode can be low because its atoms are heavy, so these shares needn't show which atom is held most loosely.", "A separate calculation of its harmonic spectrum, by frozen waves, found no imaginary mode at its own wavevectors."]}, "run_times": {"this_property": ["Drawing of randomly displaced supercells: 2 s on 4 vCPUs (AMD EPYC).", "r²SCAN single point, 102 runs: from 6 s (42 atoms, 12 k-points) to 24 s (70 atoms, 16 k-points) on 16 vCPUs (AMD EPYC), summing to 23 min.", "r²SCAN single point, 2 runs (42 atoms, 9 k-points): 16 to 29 s each on 4 vCPUs (AMD EPYC).", "r²SCAN DFPT permittivity and Born charges with their ground state (14 atoms, 5×5×5 k-mesh, further k-points of its own for the field's response): 15 s on 16 vCPUs (AMD EPYC).", "phono3py and FourPhonon, phonon Boltzmann transport with three-phonon scattering and randomly sampled four-phonon processes, after a fit of force constants to given forces (14 atoms, 490 three-phonon q-points): 4.3 min on 16 vCPUs (Intel Xeon).", "Together these used 7.5 vCPU-hours."]}}